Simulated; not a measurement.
{"material": "amorphous Zn₆₉Ga₁₉Sn₁₂ oxide", "nominal_atomic_percent": {"Ga": 8.58, "O": 54.85, "Sn": 5.42, "Zn": 31.15}, "how_its_cells_were_made": "The learned potential PET-MAD-S 1.6 cooled 6 melts of about 100 atoms (starting temperature 2800 to 3400 K) at 61 to 220 K/ps, with its pressure corrected to DFT's, to 45% of their starting temperature, and then to 300 K in a few ps. VASP, in r²SCAN+rVV10 without spin, then relaxed each glass's atoms and volume at 0 K. Springs kept the hot anions from pairing. So fast a quench leaves more disorder than a real glass has, and the composition may really crystallise or unmix.", "cell": "Number 5 of 6. One cell's values scatter about the glass's.", "atoms_in_the_cell": {"Ga": 8, "O": 53, "Sn": 5, "Zn": 31}, "structure": {"method": "A learned potential's quench, last relaxed in r²SCAN+rVV10 by our DFT code.", "cubic_cell_side_angstrom": 10.6, "positions_angstrom": {"Ga": [[0.55, 9.43, 8.03], [2.94, 1.53, 8.18], [9.82, 3.75, 5.23], [3.29, 0.18, 3.65], [9.4, 7.5, 3.57], [4.31, 3.58, 5.7], [4.62, 6.19, 0.46], [6.35, 3.3, 0.71]], "O": [[5.2, 2.1, 10.42], [7.19, 2.71, 2.23], [10.33, 5.47, 5.63], [10.23, 3.98, 0.71], [8.69, 0.74, 4.37], [0.51, 6.3, 10.16], [8.03, 3.45, 5.39], [5.81, 7.66, 4.77], [10.23, 3.35, 3.46], [3.25, 2.22, 6.49], [3.34, 5.7, 9.76], [8.94, 8.03, 5.31], [0.15, 2.53, 6.2], [2.21, 8.62, 8.85], [5.44, 7.14, 1.83], [2.68, 6.93, 4.51], [7.39, 10.33, 9.53], [8.84, 5.16, 8.23], [10.36, 9.6, 9.69], [7.36, 5.89, 6.21], [4.92, 4.45, 1.08], [2.5, 5.61, 7.25], [5.19, 4.31, 7.16], [9.98, 1.99, 9.5], [8.16, 8.75, 2.86], [4.49, 0.45, 8.2], [4.5, 7.79, 7.32], [2.85, 6.3, 1.82], [2.69, 4.08, 4.58], [9.74, 10.32, 7.0], [0.34, 9.0, 3.8], [2.0, 0.68, 0.83], [6.76, 10.25, 6.1], [0.92, 8.65, 1.29], [8.28, 7.34, 0.18], [7.81, 7.93, 7.91], [9.96, 1.03, 1.42], [0.24, 7.6, 7.53], [1.51, 0.45, 7.61], [4.47, 1.17, 2.66], [4.16, 9.62, 10.59], [8.15, 5.97, 3.11], [2.29, 2.65, 9.47], [1.65, 1.07, 3.78], [2.09, 3.47, 1.46], [0.14, 6.42, 2.76], [3.55, 10.05, 5.3], [5.57, 2.01, 5.23], [3.15, 9.18, 2.74], [7.44, 2.06, 7.68], [5.78, 6.82, 9.65], [5.21, 4.46, 4.14], [7.38, 4.03, 10.06]], "Sn": [[9.15, 6.66, 6.84], [0.81, 2.26, 0.38], [1.72, 6.64, 8.68], [7.48, 1.56, 5.73], [1.75, 7.71, 2.9]], "Zn": [[9.46, 4.78, 2.35], [7.98, 9.84, 7.65], [4.42, 5.84, 7.99], [0.56, 10.4, 2.36], [4.82, 0.46, 6.25], [5.6, 2.62, 3.33], [10.28, 1.54, 7.7], [6.97, 8.43, 9.75], [6.29, 7.45, 6.72], [1.28, 5.3, 1.03], [3.72, 5.38, 3.32], [9.09, 0.32, 10.34], [3.54, 3.65, 10.54], [1.68, 5.54, 5.53], [4.17, 9.12, 8.67], [1.63, 3.02, 3.33], [9.26, 3.85, 9.61], [3.97, 8.13, 5.36], [6.18, 1.27, 8.96], [4.03, 0.88, 0.78], [7.17, 9.01, 4.51], [6.66, 5.75, 4.39], [7.55, 5.9, 9.6], [1.64, 1.41, 5.7], [9.84, 9.89, 5.11], [2.02, 9.53, 10.59], [7.18, 4.14, 7.21], [8.88, 1.91, 2.8], [7.32, 7.31, 1.85], [4.57, 8.75, 1.6], [10.11, 7.91, 0.13]]}}, "density": {"method": "The volume that VASP's r²SCAN+rVV10 gave after the learned potential's quench.", "known_error": "It was 4% from the measured density (root mean square) in 45 oxide glasses and dense films.", "g_per_cm3": 5.61}, "thermal_conductivity": {"method": "Calculated by the harmonic theory of Allen and Feldman, in r²SCAN+rVV10 without spin, by our plane-wave PAW DFT code. That relaxed the cell's atoms again at its volume, to 0.003 eV/Å, and found its force constants by perturbation theory, at 500 eV and Γ. They were interpolated to 4×4×4 wavevectors, with the long-ranged forces of the Born charges. A mode's diffusivity sums its couplings to the others by the heat flux, and we gave that sum's delta function a Gaussian's standard deviation of 0.98 meV, which is four spacings of the lower half of the modes. The modes have Bose–Einstein statistics, and the structure is frozen at every temperature. Anharmonicity, the long free paths of sound waves, any electrons' heat and a film's interfaces are left out.", "known_error": "It usually reads low, and it failed its check on films. For about 55 bulk oxide glasses at room temperature, it gave a median 0.8 of the measured value, and 0.65 to 1.1 for eight in ten. About a quarter of those were measured as diffusivities, which we multiplied by our own heat capacities. For 19 oxide and nitride films the median was 0.8 too, but that range was 0.5 to 1.6, and it predicted the changes between one laboratory's films no better than assuming none. In–Zn and In–Ga–Zn oxides read 0.45 to 0.75, and no oxide of Hf or Zr could be checked. Other temperatures are nearly unchecked, and the cold values can be much lower still, as Si₃N₄'s was at 100 K.", "at_300_k_w_per_m_k": 0.755, "along_x_y_and_z_at_300_k_w_per_m_k": [0.746, 0.756, 0.763], "by_temperature_w_per_m_k": {"100 K": 0.442, "150 K": 0.571, "200 K": 0.657, "250 K": 0.715, "300 K": 0.755, "400 K": 0.803, "500 K": 0.829, "600 K": 0.845}}, "dielectric_response": {"method": "Perturbation theory in r²SCAN+rVV10 by our DFT code, on a shifted 2×2×2 mesh, with the ions' part from the harmonic modes at Γ. One soft mode can dominate that part in a cell.", "known_error": "These weren't themselves checked against measurements. In 356 oxide cells both constants were a median 2% above those of a method in VASP, whose static constant erred by about 25% against measured oxides. That one was 1.6 to 1.8 times too high for five of nine films with much La or Zr, and only 0.4 to 0.6 of the four highest measured constants, those of Nb₂O₅, SrTa₂O₆, LaLuO₃ and a bismuth borate.", "electronic_dielectric_constant": 4.05, "static_dielectric_constant": 12.0, "mean_born_charges_e": {"Ga": 2.88, "O": -2.03, "Sn": 3.82, "Zn": 2.11}}, "notes_on_the_results": {"remarks": ["1 of the 6 melts showed Bragg peaks at first, and ended amorphous only when cooled again, faster."]}, "run_times": ["r²SCAN+rVV10 relaxation, perturbation theory with a field and Allen–Feldman sums in our DFT code (97 atoms): 557 s on 16 vCPUs (AMD EPYC)."]}